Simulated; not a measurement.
{"property": "adsorption energy", "adsorbate": "WCl5", "adsorbate_name": "tungsten pentachloride", "adsorbate_formula": "Cl5W", "surface": "bare NiAl(110)", "series": ["Adsorption of compounds of W on bare NiAl(110), changing the ligands", "Adsorption of the compounds MCl5 on bare NiAl(110), changing the central atom M", "Adsorption of WCl5 on bare silicides and aluminides, changing the compound"], "definition": "The energy of the slab with one adsorbate, less those of the relaxed clean slab and the free adsorbate, so that a negative one means binding. It has no zero-point, thermal or spin–orbit term.", "method": "Plane-wave PAW DFT, with a dipole correction and Gaussian smearing of 0.2 eV, extrapolated to none. r²SCAN+rVV10 relaxed the slabs at a cutoff of 570 eV with a shifted 2×2 mesh, and their energies are single points with a Γ-centred 3×3 mesh. rev-vdW-DF2 and vdW-DF2 each relaxed the lowest structure and its references again, with no search of its own (so a looser form may be lower in it) and with the slab scaled to its own lattice, at 510 eV (570 for vdW-DF2). The free adsorbate is in a box, at Γ with 0.01 eV of smearing. The DFT code's cutoffs are the middle of a smooth edge, and its single points have its search for lower electronic states. Its runs with the adsorbate are spin-polarised, with a free moment.", "slab": "The slab was cut from the bulk crystal, with 4 atomic layers. The lowest 2 are held at the bulk's places. Its cell has 32 Ni and 32 Al, and one adsorbate on one side, which is 1.08 per nm².", "search": "The learned potential PET-MAD with D3 and another learned potential proposed poses from 208 starts and 48 further moves. DFT took a few steps in 10 trials, and went on to relax 3. The search was for the whole molecule, and didn't look for its reactions, whose products may lie much lower. Starts were put in contact, so a barrier may lie between the gas and a structure here.", "known_errors": "Against 16 measured energies of NH₃ and small organic molecules on Cu, Ag, Au and Pt, r²SCAN+rVV10 failed our check. It missed them by 0.22 eV on average (31% of their mean), always binding too strongly, and changes between like cases by 0.22 eV (42%). The other methods' errors in the energies were 11% in rev-vdW-DF2, 34% in vdW-DF2 and 55% in RPBE (4 cases). None of those adsorbates had Cl or W. Against the RPA on its own structures, on Cu, Ru, Mo and TiN, r²SCAN+rVV10 bound molecules more strongly by 0.42 eV on average (44%, in 38 cases), and atoms and radicals by 0.45 eV (12%, in 17). rev-vdW-DF2 did so by 21% and 13%. In 70 random cases, two searches that were at least as thorough as this one differed by over 0.05 eV in five (by up to 1.2 eV, or about 50%), and in a sixth only one of them found a minimum with the molecule whole. So a lower structure is missed in a few per cent or more. In 25 cases, 1.3 to 2 times the area moved the energy by 0.02 eV on average (1%), and 0.19 at most. On ten metallic faces two more held layers moved CO's and O's energies by 0.06 eV on average (2%), and by 0.13 at most.", "adsorption_energy_eV": {"r²SCAN+rVV10": -2.8, "rev-vdW-DF2": -2.56, "vdW-DF2": -1.6}, "agreement": "The 3 functionals agree on the sign. They span 1.20 eV, or 43% of r²SCAN+rVV10's value.", "log10_of_the_desorption_rate_per_s": {"about": "Only an estimate, which takes the binding energy for the barrier. Its prefactor of 1e16 per second is assumed, and could be off by two or three powers of ten. Each 0.1 eV of error in the energy is about another, and r²SCAN+rVV10 mostly binds too strongly, so the true rate is probably higher, and may lie outside the range. A reaction may come first.", "150 °C": {"r²SCAN+rVV10": -17, "range_over_the_functionals": [-17, -3]}, "300 °C": {"r²SCAN+rVV10": -9, "range_over_the_functionals": [-9, 2]}}, "in_r²SCAN+rVV10": {"geometry": {"about": "A bond here is a distance within 0.4 Å of the sum of two covalent radii, or 0.3 Å with H.", "binding": "Its W is bonded to 1 Ni of the surface; 4 of its Cl are each bonded to 1 Al of the surface.", "bonds_to_the_surface": {"adsorbate W (which had bonds to 5 Cl) to surface Ni": {"ang": [2.43], "bond_index_ICOBI": [0.47]}, "adsorbate Cl (which had bonds to 1 W) to surface Al": {"ang": [2.32, 2.32, 2.33, 2.33], "bond_index_ICOBI": [0.51, 0.5, 0.5, 0.5]}}, "height_of_its_lowest_W_over_the_outermost_Al_and_Ni_ang": 2.32, "its_most_changed_bonds_free_and_adsorbed_ang": {"W–Cl": [[2.225, 2.458], [2.234, 2.463], [2.309, 2.465], [2.31, 2.462]]}, "largest_move_in_the_slab_but_for_H_ang": {"Al": 0.15}, "shortest_distance_to_its_periodic_images_ang": 5.08}, "parts_of_the_energy_eV": {"straining_the_slab": 0.33, "straining_the_adsorbate": 2.54, "between_its_periodic_images_without_the_slab": -0.01, "joining_the_two_in_those_shapes": -5.66}, "rVV10's_term_within_the_whole_eV": -0.68, "bader_charges_e": {"net_on_the_adsorbate's_atoms": -1.71, "at_its_closest_bonds_before_and_after": {"adsorbate W (which had bonds to 5 Cl)": [2.25, 1.68], "surface Ni": [-1.81, -2.16], "adsorbate Cl (which had bonds to 1 W)": [-0.49, -0.72], "surface Al": [1.51, 1.85]}}, "dipole_of_the_free_adsorbate_debye": 0.58, "work_function_clean_and_covered_eV": [4.87, 5.72], "d_band_centre_of_the_clean_site_from_the_fermi_level_eV": {"Ni": -1.65}, "moments_muB": {"free_adsorbate": 1.0, "clean_slab": 0.0, "slab_with_the_adsorbate": 1.91, "of_which_on_the_adsorbate_by_hirshfeld": 1.77, "largest_on_an_atom_of_the_slab": {"Ni": 0.14}}, "vibrations": {"about": "Harmonic and unscaled. The slab is fixed but for atoms bonded to the adsorbate (unless 6.5 or more times as heavy as their partner), so some modes are partly the slab's. The zero-point change is with all of it fixed. The adsorbed list has only modes with over 12% of their kinetic energy on the adsorbate, so it may lack the Ni–W and Al–Cl stretching against the surface, in which mostly the slab's lighter atom moves. Modes against the surface are rough, and those under 100 cm⁻¹ aren't listed.", "free_per_cm": [420, 410, 390, 362, 335, 188, 169, 166, 143, 108], "adsorbed_per_cm": [341, 332, 327, 324, 317, 259, 251, 240, 237, 234, 228, 181, 178, 155, 149, 138, 134, 121, 117], "change_of_zero_point_energy_on_adsorption_eV": 0.01}, "other_relaxed_structures": [{"binding": "Its W is bonded to 2 Al and 2 Ni of the surface; 1 of its Cl is bonded to 1 Ni of the surface; 3 of its Cl are each bonded to 1 Al of the surface.", "closest_bonds": ["adsorbate W (which had bonds to 5 Cl) to surface Ni, 2.48 Å", "adsorbate Cl (which had bonds to 1 W) to surface Ni, 2.29 Å"], "energy_from_the_same_zero_eV": -2.58}], "structure": {"about": "In Å, from the slab's nearest atom, with z along the outward normal.", "cell_ang": [[11.43, 0.0, 0.0], [-5.715, 8.082, 0.0], [0.0, 0.0, 27.0]], "adsorbate": ["W -1.44 -2.02 2.08", "Cl -3.11 -3.82 2.30", "Cl -3.14 -0.26 2.29", "Cl 0.23 -0.23 2.30", "Cl -1.43 -2.03 4.43", "Cl 0.27 -3.78 2.29"], "nearest_atoms_of_the_slab": ["Al 0.00 0.00 0.00", "Al -2.87 -4.05 0.00", "Al 0.00 -4.05 -0.01", "Al -2.86 0.00 -0.01", "Ni -1.43 -2.02 -0.35", "Ni -4.35 -2.03 -0.41", "Ni 1.49 -2.02 -0.41", "Al -5.76 0.01 -0.18", "Al 2.89 -4.06 -0.18", "Al -5.76 -4.05 -0.18", "Al 2.89 0.01 -0.18", "Ni -4.29 -6.06 -0.40", "Ni -4.29 2.02 -0.39", "Ni -1.43 2.00 -0.40", "Ni -1.43 -6.05 -0.40"]}}, "as_the_other_functionals_relaxed_it": {"rev-vdW-DF2": {"lattice_longer_by_percent": 0.8, "bond_from_its_W_to_Ni_ang": 2.41}, "vdW-DF2": {"lattice_longer_by_percent": 2.8, "bond_from_its_W_to_Ni_ang": 2.52}}, "orbital_levels_from_the_vacuum_eV": {"about": "An empty level within 1.2 eV of the vacuum is left out.", "r²SCAN+rVV10": {"free_adsorbate": {"highest_filled": -5.87, "lowest_empty": -5.34}}}, "runs_below": "They are those on the slab with its adsorbate, and any that ran out of memory. The references' had like inputs, and are left out with their warnings. The first steps were stopped after six on purpose, which the DFT code can call a failure.", "run_times": ["relaxations with a learned potential, and not DFT (70 atoms): 16 s on one shared H100.", "search for poses with the learned potential PET-MAD-S 1.6.0 and D3 (70 atoms): 525 s on 16 vCPUs (AMD EPYC).", "r²SCAN+rVV10 first steps from several poses in the DFT code, 3 runs (70 atoms): 484 to 1,844 s each on 8 vCPUs (AMD EPYC, Intel Xeon).", "r²SCAN+rVV10 relaxation (70 atoms): 450 s on 8 vCPUs (Intel Xeon).", "run in the DFT code that needed more memory: 10,228 s on 8 vCPUs (Intel Xeon).", "r²SCAN+rVV10 forces at displaced structures, for vibrations, in the DFT code (70 atoms): 3,775 s on 16 vCPUs (Intel Xeon).", "r²SCAN+rVV10 single point, 2 runs (70 atoms): 261 to 532 s each on 16 vCPUs (AMD EPYC).", "rev-vdW-DF2 relaxation (70 atoms): 203 s on 8 vCPUs (Intel Xeon).", "rev-vdW-DF2 single point (70 atoms): 249 s on 16 vCPUs (Intel Xeon).", "vdW-DF2 relaxation (70 atoms): 283 s on 8 vCPUs (Intel Xeon).", "vdW-DF2 single point (70 atoms): 451 s on 16 vCPUs (Intel Xeon)."]}